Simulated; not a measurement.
{"formula": "K3Sr2UO6", "space_group": "C2/m", "property": "magnetic ground state among collinear orders", "method": {"name": "r²SCAN+U (U = 1 eV on uranium)", "program": "dft", "known_error": "On oxides and halides of Ce and uranium we have tested it on only two measured magnets, which are too few to give its error."}, "notes": ["The moments are spins alone, and a site's is that within a sphere whose radius is about 0.4 of its atom's shortest bond.", "The values with spin–orbit coupling rest on a further run, with no atom moved and the spins started along c. All the others leave it out. A small change in an actinide's spin doesn't show that the coupling matters little.", "The moments on uranium are the spins alone, without the orbital moment, which opposes the spin and is usually as large or larger. The real moments on uranium, and their order, may be quite different, or they may vanish.", "In our tests on UO₂, CeO₂ and CeF₃, the gap in r²SCAN+U was about 1 to 3 eV too narrow (against the measured gaps in Chen and Kaltsoyannis, J. Phys. Chem. C 126, 11426, 2022; Lukens et al., Chemical Science, 2023; and Itoh et al., Journal of Luminescence, 2009).", "With spin–orbit coupling a gap in r²SCAN+U is usually too narrow, so it needn't be nearer the real one than the gap without."], "caution": "Some of these results are doubtful; see the notes after them.", "values": {"magnetic_order": "ferromagnetic", "kind_of_order_is_decided_in_this_method": false, "net_moment_μB_per_formula_unit": 1.0, "magnetisation_T": 0.055, "site_moments_μB": {"U": 0.91}, "with_spin_orbit": {"sizes_of_spin_moments_μB": {"U": 0.85}, "net_spin_moment_μB_per_formula_unit": 0.94}, "without_it_on_the_same_k_points": {"sizes_of_spin_moments_μB": {"U": 0.91}, "net_spin_moment_μB_per_formula_unit": 1.0}, "list_of_orders": [{"order": "parallel spins", "energy_meV_per_magnetic_atom": 0}, {"order": "spins opposed in none of the U–U pairs at 6.28 Å, all at 6.54 Å and all at 7.46 Å", "energy_meV_per_magnetic_atom": 0.0}, {"order": "spins opposed in 2/3 of the U–U pairs at 6.28 Å, none at 6.54 Å and all at 7.46 Å", "energy_meV_per_magnetic_atom": 0.2}, {"order": "spins opposed in 2/3 of the U–U pairs at 6.28 Å, none at 6.54 Å and none at 7.46 Å", "energy_meV_per_magnetic_atom": 0.2}]}, "structure": {"cell": {"a": 6.284, "b": 10.876, "c": 6.536, "beta": 108.84}, "sites": [["K", "2a", 0, 0, 0], ["K", "4g", 0, 0.3328, 0], ["Sr", "4h", 0, 0.1667, 0.5], ["U", "2d", 0, 0.5, 0.5], ["O", "4i", 0.2735, 0, 0.6921], ["O", "8j", 0.2107, 0.3541, 0.6942]], "relaxed_in": "r²SCAN+U (U = 1 eV on uranium)", "starting_structure": "a calculated one from the Alexandria database"}, "ground_state": {"method": "r²SCAN+U", "program": "dft", "energy_above_hull_meV_per_atom": 0}, "notes_on_the_results": {"notes": ["By their coarse meshes of k-points, the list's energies can be several meV off.", "The lowest orders that were compared lie within 1 meV per magnetic atom of each other, so in this method the crystal would order only below about 10 K, if at all, unless other pairs of spins couple more strongly.", "The magnetic order is undecided, since the lowest states are too close to rank with confidence. One of them has opposed spins and no net moment, and the values are for another.", "This is the lowest state found from seven collinear starts. The list's distances and energies, per U, are from rougher runs with fewer k-points, on the structure relaxed from parallel spins. With the full k-points, and relaxed only where that promised a gain, the best other state lies within 0.1 meV per U of it. The gap depends on the order: in r²SCAN+U and on the same k-points, another state, with opposed spins and no net moment, has a gap that is 0.09 eV wider. The list leaves out further states, from +0.2 up.", "The electrons with a U may settle in several states, and this is the lowest that a search found in this cell."]}}